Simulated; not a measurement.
{"formula": "BaAu2", "space_group": "P6/mmm", "property": "Seebeck coefficient against doping and temperature", "of": {"carriers": "holes"}, "method": {"name": "Boltzmann equation at a constant relaxation time, on r²SCAN's bands with spin–orbit coupling", "program": "The DFT code and BoltzTraP2 26.3.1", "known_error": "In our tests on six undoped semimetals at 300 K, it had the wrong sign in four, and missed the measured coefficients by 9 to 177 μV/K. In later tests with the DFT code on ScAs and WSi₂, whose bands overlap by over 1 eV, it had the right signs, and missed their small coefficients by up to 7 μV/K. Our only test on a doped crystal whose bands overlap by over 0.1 eV in r²SCAN was Cu₃SbSe₄, which is really a semiconductor, and there it missed measured coefficients by up to 340 μV/K."}, "notes": ["Each mass is that of one parabolic band with as many holes and the same conductivity or Seebeck coefficient. Those are of the holes alone, and count the undoped crystal's own among them.", "The values without an axis are for grains of all orientations side by side.", "While one sign of carrier conducts, the coefficient depends on how the relaxation time changes with energy, and not on its length. The second set of values has scattering in proportion to the density of states, which in doped crystals missed measurements by more, nearly always falling short, and sometimes had the wrong sign. Among undoped semimetals it had the measured sign in CoSi, NbP, NbAs, TaAs and ScAs, but on r²SCAN's bands not in Fe₂VAl.", "Doping only moves the Fermi level in the static crystal's bands, which is crude at 10²¹ per cm³. Phonon drag and polarons are left out, and whether the crystal can be so doped or so heated isn't calculated."], "caution": "Some of these results are doubtful; see the notes after them.", "structure": {"cell": {"a": 4.841, "c": 4.196}, "sites": [["Ba", "1a", 0, 0, 0], ["Au", "2d", "1/3", "2/3", 0.5]], "relaxed_in": "r²SCAN", "starting_structure": "a measured one from the Crystallography Open Database"}, "values": {"net_doping_per_cm3": [1e+18, 1e+19, 1e+20, 1e+21], "seebeck_coefficient_microvolt_per_K": {"300 K": [-7, -7, -7, -6], "600 K": [-13, -13, -13, -12], "900 K": [-17, -17, -17, -16]}, "seebeck_coefficient_with_scattering_by_density_of_states_microvolt_per_K": {"300 K": [9, 9, 9, 4], "600 K": [16, 16, 15, 7], "900 K": [19, 19, 19, 10]}, "seebeck_coefficient_by_axis_microvolt_per_K": {"a": {"300 K": [-6, -6, -6, -6], "600 K": [-12, -12, -12, -12], "900 K": [-16, -16, -16, -15]}, "c": {"300 K": [-8, -7, -7, -6], "600 K": [-15, -15, -14, -13], "900 K": [-20, -20, -20, -18]}}, "conductivity_over_relaxation_time_1e18_per_ohm_m_s": {"300 K": [350, 350, 340, 320], "600 K": [340, 340, 340, 320], "900 K": [340, 340, 340, 320]}, "conductivity_over_relaxation_time_by_axis_1e18_per_ohm_m_s": {"a": {"300 K": [420, 420, 410, 380], "600 K": [410, 410, 410, 380], "900 K": [410, 410, 410, 380]}, "c": {"300 K": [200, 200, 200, 180], "600 K": [200, 200, 200, 190], "900 K": [200, 200, 200, 190]}}, "undoped_seebeck_coefficient_microvolt_per_K": {"300 K": -7, "600 K": -13, "900 K": -17}, "undoped_seebeck_coefficient_with_scattering_by_density_of_states_microvolt_per_K": {"300 K": 9, "600 K": 16, "900 K": 19}, "undoped_seebeck_coefficient_by_axis_microvolt_per_K": {"a": {"300 K": -6, "600 K": -12, "900 K": -16}, "c": {"300 K": -8, "600 K": -15, "900 K": -20}}, "undoped_conductivity_over_relaxation_time_1e18_per_ohm_m_s": {"300 K": 350, "600 K": 340, "900 K": 340}, "undoped_conductivity_over_relaxation_time_by_axis_1e18_per_ohm_m_s": {"a": {"300 K": 420, "600 K": 410, "900 K": 410}, "c": {"300 K": 200, "600 K": 200, "900 K": 200}}, "undoped_carriers_of_each_sign_per_cm3": {"300 K": 1.9e+21, "600 K": 2e+21, "900 K": 2e+21}, "fermi_level_below_the_valence_band_top_eV": {"300 K": [1.3, 1.3, 1.31, 1.41], "600 K": [1.31, 1.31, 1.32, 1.41], "900 K": [1.32, 1.32, 1.33, 1.42]}, "conductivity_mass_in_electron_masses": {"300 K": [0.4, 0.4, 0.4, 0.43], "600 K": [0.4, 0.4, 0.41, 0.43], "900 K": [0.41, 0.41, 0.41, 0.43]}, "seebeck_mass_in_electron_masses": {"300 K": [0.4, 0.4, 0.41, 0.46], "600 K": [0.41, 0.42, 0.42, 0.49], "900 K": [0.46, 0.46, 0.46, 0.56]}, "overlap_of_these_bands_eV": 2.27}, "ground_state": {"method": "r²SCAN", "program": "dft", "energy_above_hull_meV_per_atom": 0, "magnetic_order": "none"}, "notes_on_the_results": {"notes": ["The undoped crystal's own electrons and holes change the coefficient by 10 μV/K or more up to 10²¹ per cm³ at 300 K, up to 10²¹ at 600 K and up to 10²¹ at 900 K, and the second set's often at heavier doping and lower temperature too. Those values, of which some even have their sign reversed, hang on the overlap, and on giving electrons and holes the same relaxation time. r²SCAN can close a real gap. HSE06 gives these bands no gap.", "The bands have an overlap of 2.27 eV, against an overlap of 2.23 eV without spin–orbit coupling. A narrow gap or an overlap can change much with the method, and these results with it.", "Within 0.3 eV of their top, the valence bands have maxima at a point near k = (0.01, 0, 0.18) (2 valleys). Here k is in the reciprocal axes of the conventional cell. Valleys with a barrier of under 15 meV between them count as one.", "BoltzTraP2 interpolated the bands from 809 k-points that symmetry leaves distinct, and misses further points in and around the overlap by about 3 meV.", "If the real crystal has a gap, even HSE06 may leave it too narrow or closed, since the structure was relaxed without one, which can move the bonds that set it.", "The undoped values hang on the overlap, and the coefficient above all on the assumption that electrons and holes have the same relaxation time. At 300, 600 and 900 K the two sets disagree even in its sign, so the bands alone don't settle it.", "No doping that was calculated gives the coefficient the carriers' own sign, so they have no power factor."]}, "run_times": {"this_property": ["r²SCAN+SOC single point with band energies (3 atoms, 810 k-points, bands at 50 k-points): 22 s on 4 vCPUs (AMD EPYC).", "r²SCAN+SOC single point with band energies, 3 runs (3 atoms, 810 k-points): from 15 s (bands at 257 k-points) to 19 s (bands at 279 k-points) on 16 vCPUs (AMD EPYC), summing to 50 s.", "BoltzTraP2, band interpolation and Boltzmann transport (3 atoms, 4 bands, 809 irreducible k-points): 61 s on 4 vCPUs (AMD EPYC).", "BoltzTraP2, band interpolation and search for valleys (3 atoms, 4 bands, 809 irreducible k-points): 56 s on 4 vCPUs (AMD EPYC).", "Together these used 23 vCPU-minutes."]}}